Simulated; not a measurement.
{"formula": "MnP5O15", "space_group": "P2_1/m", "property": "one free layer's structure and bands, and the energy to peel it off the crystal", "method": {"name": "r²SCAN+U+rVV10 (U = 1.7 eV on Mn), with HSE06 for the gap that is marked so", "program": "dft", "known_error": "Layers with moments or a Hubbard U are all but untested against measurement, and in our tests of r²SCAN+rVV10 on others its exfoliation energies lay within the wide scatter of measurements for three crystals and 35% under the one measurement for a fourth, the gaps of 11 monolayers were on average a fifth narrower than tunnelling spectra give on a substrate (which itself narrows them), and the ionisation energies of three dichalcogenides were within 0.15 eV of the usual values on a substrate, so that with the narrow gaps their affinities came out 0.4 to 0.6 eV too large, while wide-gap BN's ionisation energy was 1.5 eV too small. Those tests were all without HSE06."}, "notes": ["X lies along the layer's a, and Y along its b.", "The layer's gap and levels depend on the Hubbard U, and on the program: in our tests on three such layers, two programs' gaps differed by 0.03 to 0.5 eV.", "The layer's values leave out spin–orbit coupling.", "The free layer keeps the order of spins that it has within the crystal, and no other was tried.", "The shortest contact between the crystal's layers is O–O.", "The layer was relaxed with about 14 Å of vacuum between its images, keeping its symmetry, and wasn't tested for distortions or unstable vibrations. Its cell is converged to about 0.3% by its stress, with any steps made between relaxations in fixed cells.", "The space group and the ground state are the bulk crystal's, as are the sizes of the errors in the later notes, though their warnings about the method hold for the layer too.", "The remaining notes are on the crystal's structure and ground state.", "In our tests on oxides, the gap in r²SCAN with a U missed measured ones by 0.5 eV on average, and was about as often too wide as too narrow.", "r²SCAN+U+rVV10 can choose the wrong magnetic order, or give one to a crystal that really has none."], "caution": "Some of these results are doubtful; see the notes after them.", "values": {"exfoliation_energy_meV_per_Å2": 17.7, "exfoliation_energy_meV_per_atom": 28, "layer_band_gap_eV": 1.22, "layer_gap_is_direct": null, "layer_least_direct_gap_within_one_spin_eV": 1.23, "layer_least_direct_gap_at": "X", "layer_band_gap_hse06_eV": 2.46, "layer_ionisation_energy_eV": 9.7, "layer_electron_affinity_eV": 8.48, "layer_magnetic_order": "ferromagnetic", "layer_net_moment_μB_per_formula_unit": 4.0, "layer_thickness_between_outermost_nuclei_Å": 11.13, "layer_strain_when_freed_percent": {"least": -0.7, "greatest": 0.2}, "layer_spacing_in_the_crystal_Å": 8.53, "shortest_contact_between_layers_Å": 2.84}, "structure": {"free_layer": {"layer_group_in_its_standard_setting": "p2_1/m11", "cell": {"a": 4.898, "b": 13.335, "gamma": 90.0}, "columns": ["element", "x", "y", "height_Å", "moment_within_its_sphere_μB"], "atoms": [["Mn", 0.0, 0.0, 0.0, 2.58], ["Mn", 0.0, 0.5, 0.0, 2.58], ["P", 0.8474, 0.25, -4.235, -0.01], ["P", 0.7544, 0.0683, -2.813, 0.0], ["P", 0.7544, 0.4317, -2.813, 0.0], ["P", 0.4916, 0.1389, -0.336, 0.0], ["P", 0.4916, 0.3611, -0.336, 0.0], ["P", 0.5084, 0.6389, 0.336, 0.0], ["P", 0.5084, 0.8611, 0.336, 0.0], ["P", 0.2456, 0.5683, 2.813, 0.0], ["P", 0.2456, 0.9317, 2.813, 0.0], ["P", 0.1526, 0.75, 4.235, -0.01], ["O", 0.9918, 0.25, -5.565, 0.43], ["O", 0.5478, 0.25, -4.486, 0.29], ["O", 0.6096, 0.0138, -3.84, -0.01], ["O", 0.6096, 0.4862, -3.84, -0.01], ["O", 0.944, 0.1593, -3.3, 0.01], ["O", 0.944, 0.3407, -3.3, 0.01], ["O", 0.5396, 0.1329, -1.863, 0.01], ["O", 0.5396, 0.3671, -1.863, 0.01], ["O", 0.9325, 0.0109, -1.82, 0.02], ["O", 0.9325, 0.4891, -1.82, 0.02], ["O", 0.3182, 0.572, -0.448, 0.01], ["O", 0.3182, 0.928, -0.448, 0.01], ["O", 0.4333, 0.75, -0.081, -0.01], ["O", 0.1934, 0.1246, -0.018, -0.01], ["O", 0.1934, 0.3754, -0.018, -0.01], ["O", 0.8066, 0.6246, 0.018, -0.01], ["O", 0.8066, 0.8754, 0.018, -0.01], ["O", 0.5667, 0.25, 0.081, -0.01], ["O", 0.6818, 0.072, 0.448, 0.01], ["O", 0.6818, 0.428, 0.448, 0.01], ["O", 0.0675, 0.5109, 1.82, 0.02], ["O", 0.0675, 0.9891, 1.82, 0.02], ["O", 0.4604, 0.6329, 1.863, 0.01], ["O", 0.4604, 0.8671, 1.863, 0.01], ["O", 0.056, 0.6593, 3.3, 0.01], ["O", 0.056, 0.8407, 3.3, 0.01], ["O", 0.3904, 0.5138, 3.84, -0.01], ["O", 0.3904, 0.9862, 3.84, -0.01], ["O", 0.4522, 0.75, 4.486, 0.29], ["O", 0.0082, 0.75, 5.565, 0.43]], "relaxed_in": "r²SCAN+U+rVV10 (U = 1.7 eV on Mn)"}, "bulk_crystal": {"cell": {"a": 4.934, "b": 13.309, "c": 8.734, "beta": 102.53}, "sites": [["Mn", "2a", 0, 0, 0], ["P", "2e", 0.0255, 0.25, 0.4915], ["P", "4f", 0.1521, 0.0705, 0.682], ["P", "4f", 0.5007, 0.1398, 0.9794], ["O", "2e", 0.3158, 0.25, 0.465], ["O", "2e", 0.4463, 0.25, 0.0329], ["O", "2e", 0.8376, 0.25, 0.3312], ["O", "4f", -0.0229, 0.0263, 0.7898], ["O", "4f", 0.038, 0.6599, 0.4034], ["O", "4f", 0.1899, 0.623, -0.0193], ["O", "4f", 0.2837, 0.0064, 0.5859], ["O", "4f", 0.3388, 0.0697, 0.062], ["O", "4f", 0.3891, 0.1397, 0.799]], "relaxed_in": "r²SCAN+U+rVV10 (U = 1.7 eV on Mn)", "starting_structure": "a calculated one from the Alexandria database"}}, "ground_state": {"method": "r²SCAN+U+rVV10", "program": "dft", "energy_above_hull_meV_per_atom": 107, "magnetic_order": "ferromagnetic", "kind_of_order_is_decided_in_this_method": false}, "notes_on_the_results": {"notes": ["The layer's gap comes out indirect, with its valence top at Γ and its conduction bottom at X, but by under 0.1 eV, too little for the method to settle.", "In HSE06, by the DFT code, at the same positions and without spin–orbit coupling, the layer's gap is 2.46 eV. The crystal's gap in HSE06 is 2.19 eV.", "The remaining notes are on the crystal's structure and ground state.", "The crystal's relaxation moved far from the starting structure.", "The magnetic order is undecided, since the lowest states are too close to rank with confidence."]}, "run_times": {"this_property": ["r²SCAN+U+rVV10 single point, 9 runs (42 atoms, spin-polarised): from 32 s to 59 s (both of those: 105 k-points) on 16 vCPUs (AMD EPYC), summing to 6.7 min.", "r²SCAN+U+rVV10 relaxation in a fixed cell, 4 runs (42 atoms, 21 k-points, spin-polarised, cell with vacuum): from 1.7 min (8 steps) to 3.3 min (16 steps) on 16 vCPUs (AMD EPYC), summing to 8.4 min.", "r²SCAN+U+rVV10 single point with band energies, 2 runs (42 atoms, 10 k-points, spin-polarised, cell with vacuum): 2.1 min (bands at 30 k-points) and 2.6 min (bands at 53 k-points) on 16 vCPUs (AMD EPYC).", "HSE06 single point with band energies, 2 runs (42 atoms, bands at 2 k-points, spin-polarised): 46 s (20 k-points) and 97 s (4 k-points, cell with vacuum) on 32 vCPUs (AMD EPYC).", "Together these used 6.6 vCPU-hours."]}}